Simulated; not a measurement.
{"material": "amorphous Ge₃₄As₃₀Te₂₂Se₁₄", "family": "selector and phase-change alloys", "design": {"base": "Ge", "second": "Se", "second_percent": 14, "third": "Te", "third_percent": 22, "fourth": "As", "fourth_percent": 30}, "nominal_atomic_percent": {"As": 30.0, "Ge": 34.0, "Se": 14.0, "Te": 22.0}, "method": "One cell of this glass, which learned potentials quenched from the melt and DFT then relaxed. One cell's values scatter about the glass's. The melts were cooled under a load, which was chosen to bring six trial glasses near their measured densities. So fast a quench leaves more disorder than a real glass has, and the composition may really crystallise or unmix. VASP then calculated the cells in r²SCAN+rVV10 at one k-point, without spin. A cell counts as relaxed if no force is over 0.15 eV/Å. A learned potential proposes how the ions follow a strain or a field, and directions in which it slides are pinned. That can leave one cell's modulus a fifth too high. The moduli are Voigt's averages, an upper bound. Neighbours are counted within 0.4 Å of the sum of their covalent radii but not across four-membered rings, and their means are over the atoms. The mean bond length averages each kind of bond's median. The formation energy is from the elements' crystals and molecules, whose runs had their own cutoff and k-meshes, with no correction. The electrons' responses are plain r²SCAN's. The spectrum is of independent electrons on a finer mesh, with the empty bands raised by HSE06's shift. Tauc's line is fitted where α is 100,000 to 400,000 per cm. The index is at 1550 nm, from that spectrum alone. The index leaves out the defects' absorption, below the Tauc gap or under 0.25 eV in r²SCAN. A nearly gapless cell's index can be a fifth from the others'.", "check_against_measurements": {"summary": "Against measurements on chalcogenide films and glasses, this method's mean error, and its root-mean-square error in a change, were: density 3% low and 4% (32 cases, and 1 with no value); Young's modulus 14% low and 20% (32 cases); index 7% high and 11% (18 cases); dielectric constant κ 4% high and 24% (8 cases, and 2 with no value); Tauc gap 22% low and 29% (27 cases). Over amorphous materials of all sorts, they were 1% high and 2% for 50 bond lengths, and 1% high and 13% for 53 coordination numbers. Between like materials the Tauc gap did no better than predicting no change. There were too few cases to judge dielectric constant κ. No formation energy or thermal conductivity was compared.", "properties": {"density": {"bar": "met", "least_change_taken_as_resolved": "10%"}, "Young's modulus": {"bar": "missed, with an error in a change of 20%, against a bar of 13% and 44% for predicting no change", "least_change_taken_as_resolved": "22%"}, "refractive index": {"bar": "missed, with an error in a change of 11%, against a bar of 3.5% and 22% for predicting no change", "least_change_taken_as_resolved": "13%"}, "mean bond length": {"bar": "missed, with an error in a change of 2.7% among films, against a bar of 2% and 22% for predicting no change", "least_change_taken_as_resolved": "4%"}, "mean coordination number": {"bar": "missed, with an error in a change of 13% (15% among films), against a bar of 10% and 69% for predicting no change", "least_change_taken_as_resolved": "17%"}}, "failed": {"Tauc gap, between like materials": "an error in a change of 29%, against a bar of 9% and 24% for predicting no change"}}, "atoms_in_the_cell": {"As": 30, "Ge": 34, "Se": 14, "Te": 22}, "density_g_per_cm3": 5.079, "youngs_modulus_gpa": 29.342, "mean_coordination": 3.0, "mean_bond_length_angstrom": 2.546, "formation_energy_ev_per_atom": 0.025, "bulk_modulus_gpa": 23.228, "shear_modulus_gpa": 11.378, "failures": [], "structure_from_the_learned_potential": {"cubic_cell_side_angstrom": 14.169, "positions_angstrom": {"As": [[5.95, 0.25, 0.668], [5.174, 8.086, 9.706], [2.468, 8.696, 8.376], [5.703, 7.055, 11.832], [3.424, 4.899, 8.152], [4.049, 3.479, 13.648], [1.328, 6.323, 5.902], [10.115, 5.77, 1.599], [8.338, 13.974, 0.607], [0.773, 8.689, 6.501], [10.377, 9.795, 0.544], [8.331, 10.789, 11.187], [0.779, 12.223, 7.891], [1.075, 13.15, 10.165], [0.34, 9.296, 0.146], [2.021, 2.249, 0.224], [12.431, 8.745, 1.381], [12.232, 6.485, 0.515], [0.058, 7.758, 12.359], [1.808, 6.246, 13.299], [8.742, 6.395, 9.366], [13.652, 5.224, 2.203], [3.899, 11.416, 5.601], [3.431, 4.757, 2.782], [2.039, 5.483, 11.013], [14.015, 11.112, 10.718], [3.789, 6.473, 6.254], [3.464, 3.463, 11.251], [6.732, 7.04, 8.1], [2.779, 3.034, 6.635]], "Ge": [[12.81, 0.62, 2.631], [7.691, 1.803, 10.101], [12.93, 8.889, 3.96], [12.427, 3.597, 7.381], [14.035, 11.418, 13.154], [9.128, 12.988, 10.21], [13.057, 0.357, 10.584], [0.601, 4.31, 0.147], [9.176, 8.039, 1.763], [5.315, 12.383, 13.576], [1.539, 6.254, 3.392], [14.147, 4.1, 10.667], [6.52, 10.175, 9.631], [8.864, 0.879, 4.451], [5.758, 1.811, 13.008], [2.423, 2.528, 2.619], [1.988, 10.049, 4.747], [8.8, 8.575, 4.139], [5.563, 4.745, 11.07], [10.26, 0.451, 7.642], [10.798, 11.635, 2.281], [13.074, 7.911, 9.1], [1.442, 9.242, 10.741], [5.495, 7.258, 3.499], [8.383, 12.215, 2.353], [8.865, 1.646, 2.127], [3.167, 13.821, 5.749], [13.846, 0.395, 0.24], [3.489, 12.264, 11.681], [6.597, 10.44, 2.045], [3.021, 11.048, 7.857], [4.176, 4.337, 5.052], [9.817, 8.514, 8.791], [6.051, 2.867, 4.314]], "Se": [[10.395, 2.653, 8.467], [7.971, 13.892, 8.271], [9.271, 0.677, 11.632], [8.142, 10.043, 7.826], [7.795, 2.479, 5.883], [7.486, 11.219, 13.344], [4.474, 11.262, 1.474], [5.5, 0.744, 10.924], [11.507, 8.182, 7.205], [0.817, 13.959, 6.229], [3.313, 9.828, 12.136], [1.538, 12.895, 13.98], [4.867, 11.941, 9.238], [6.529, 9.486, 4.405]], "Te": [[11.927, 12.934, 13.394], [11.279, 0.227, 5.166], [4.246, 0.763, 3.547], [8.329, 7.258, 11.821], [11.232, 2.516, 1.562], [7.372, 12.942, 4.656], [10.692, 10.313, 4.677], [0.233, 2.224, 8.85], [7.52, 3.722, 12.509], [11.269, 8.914, 10.896], [0.244, 2.336, 3.985], [12.915, 3.194, 12.797], [3.01, 8.435, 2.768], [6.656, 7.935, 1.0], [4.231, 1.08, 7.66], [6.038, 4.472, 8.425], [8.597, 6.289, 5.326], [12.169, 5.361, 9.518], [7.083, 3.577, 2.032], [11.537, 12.736, 9.009], [11.005, 5.625, 4.097], [0.066, 11.227, 3.492]]}}, "structure_relaxed_by_dft": {"cubic_cell_side_angstrom": 14.131, "positions_angstrom": {"As": [[5.935, 0.414, 0.971], [5.155, 8.188, 9.583], [2.459, 8.548, 8.417], [5.594, 7.141, 11.733], [3.436, 4.603, 8.068], [3.983, 3.586, 13.633], [1.272, 6.157, 5.834], [10.113, 5.692, 1.55], [8.263, 13.946, 0.599], [0.745, 8.517, 6.383], [10.323, 9.764, 0.574], [8.204, 10.923, 11.286], [0.729, 11.957, 7.864], [0.962, 13.017, 10.099], [0.379, 9.269, 0.154], [1.984, 2.297, 0.19], [12.4, 8.697, 1.327], [12.168, 6.462, 0.411], [0.099, 7.767, 12.292], [1.85, 6.24, 13.131], [8.721, 6.512, 9.199], [13.618, 5.15, 2.112], [3.881, 11.202, 5.564], [3.58, 4.593, 2.773], [2.1, 5.459, 10.851], [13.919, 10.95, 10.709], [3.71, 6.314, 6.293], [3.484, 3.413, 11.214], [6.646, 7.062, 7.96], [2.953, 2.909, 6.353]], "Ge": [[12.919, 0.745, 2.725], [7.543, 1.874, 10.187], [12.914, 8.851, 3.891], [12.264, 3.456, 7.287], [13.932, 11.363, 13.116], [9.057, 13.116, 10.311], [12.958, 0.349, 10.424], [0.582, 4.325, 0.008], [9.199, 7.971, 1.848], [5.1, 12.551, 13.816], [1.626, 6.014, 3.348], [0.02, 4.11, 10.424], [6.487, 10.313, 9.614], [9.11, 0.993, 4.406], [5.727, 1.888, 13.173], [2.339, 2.471, 2.629], [1.98, 9.877, 4.652], [8.878, 8.463, 4.256], [5.556, 4.781, 11.046], [9.968, 0.56, 7.516], [10.792, 11.612, 2.274], [13.012, 8.022, 9.263], [1.573, 9.267, 10.825], [5.566, 7.138, 3.565], [8.366, 12.238, 2.393], [8.908, 1.699, 2.062], [3.054, 13.547, 5.55], [13.769, 0.51, 0.164], [3.297, 12.472, 11.919], [6.596, 10.441, 2.246], [3.011, 10.896, 7.827], [4.549, 4.269, 5.003], [9.791, 8.684, 8.749], [6.138, 2.356, 4.382]], "Se": [[10.456, 2.627, 8.699], [7.703, 13.98, 8.519], [9.288, 0.875, 11.679], [8.196, 10.262, 7.867], [8.142, 2.614, 5.853], [7.122, 11.191, 13.356], [4.441, 11.157, 1.661], [5.501, 0.694, 11.133], [11.62, 8.541, 7.285], [0.788, 13.768, 6.288], [3.348, 9.988, 12.268], [1.496, 12.843, 13.944], [4.811, 11.969, 9.076], [6.584, 9.362, 4.537]], "Te": [[11.853, 12.899, 13.385], [11.525, 0.321, 5.071], [3.203, 0.049, 3.04], [8.247, 7.319, 11.68], [11.28, 2.402, 1.309], [7.438, 13.108, 4.681], [10.705, 10.337, 4.657], [0.308, 2.144, 8.686], [7.41, 3.856, 12.636], [11.081, 8.905, 10.997], [0.18, 2.666, 4.021], [12.9, 3.28, 12.553], [3.034, 8.243, 2.739], [6.661, 7.979, 1.087], [4.46, 0.936, 7.166], [6.117, 4.493, 8.392], [8.771, 6.133, 5.401], [12.17, 5.423, 9.363], [7.206, 3.668, 2.22], [11.346, 12.724, 8.983], [11.102, 5.49, 4.031], [0.116, 11.159, 3.374]]}}, "run_times": ["melt and quench on a learned NEP in LAMMPS, and an anneal on PET-MAD-S 1.6, 6 runs (100 atoms): 1,111 to 1,426 s each on 4 vCPUs (AMD EPYC).", "r²SCAN+rVV10 relaxation in VASP, 6 runs (100 atoms): 570 to 977 s each on 16 vCPUs (AMD EPYC, Intel Xeon).", "r²SCAN response to a field in VASP, 3 runs (100 atoms): 2,657 to 3,434 s each on 16 vCPUs (AMD EPYC, Intel Xeon).", "r²SCAN+rVV10 force constants in VASP, 3 runs (100 atoms): 436 to 949 s each on 16 vCPUs (AMD EPYC, Intel Xeon).", "r²SCAN+rVV10 elastic constants in VASP, 6 runs (100 atoms): 655 to 1,933 s each on 16 vCPUs (AMD EPYC, Intel Xeon).", "HSE06 levels in VASP, 4 runs (100 atoms): 160 to 225 s each on 16 vCPUs (AMD EPYC).", "r²SCAN optical spectrum in VASP, 4 runs (100 atoms): 485 to 836 s each on 16 vCPUs (AMD EPYC, Intel Xeon).", "r²SCAN response to a field in VASP, with no result: 72 s on 16 vCPUs (Intel Xeon)."]}